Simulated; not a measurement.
{"material": "amorphous Al₀.₅La₀.₅O₁.₂₉N₀.₁₄ on 4H-SiC", "family": "amorphous insulators on GaN and silicon carbide", "design": {"channel": "4H-SiC", "host": "Al", "guest": "La", "share": 0.5, "nitrogen": 0.1}, "what": "one periodic stack of amorphous Al₀.₅La₀.₅O₁.₂₉N₀.₁₄ and 4H-SiC(0001), with two interfaces", "formula": "Al20La20C120H24N6O63Si120", "method": "Quenched from the melt with the learned potential PET-MAD, and partly relaxed in r²SCAN with the channel's inner planes held. The barriers use this stack's line-up, HSE06 edges for the channel, and dielectric-dependent PBE0 edges for the vibrating glass. The channel is two mirrored halves, whose backs are capped with hydrogen and face each other across a gap.", "check_against_measurements": {"summary": "Barriers for holes were compared with 18 photoemission values from three groups, mostly of simple oxides on GaN. A change of insulator within one group's values was 0.63 eV off, against 1.03 eV for predicting no change, but among the metal oxides alone it was hardly better than predicting no change. Barriers for electrons failed the same check (1.6 eV off, no better than no change), and oxynitrides, the interface's own dipole and the other properties are unchecked.", "properties": {"barrier for holes": {"bar": "missed, with an error in a change of 0.63 eV, where 0.5 was allowed and predicting no change gives 1.03", "least_change_taken_as_resolved": "0.65 eV"}}, "failed": {"barrier for electrons": "an error in a change of 1.63 eV, against a bar of 0.50 and 1.60 for predicting no change"}}, "known_limit": "Against 12 measured cases on GaN and SiC, ten of this method's conduction edges were within about 0.8 eV, as often high as low. MgO's was about 3 eV too low, and that of an oxide of Al and Ti 1.5 eV too high. So a change in the barrier for electrons between insulators was no better than predicting none.", "caveats": ["By our own rule, a cell is partly crystallised if its cations' strongest Bragg peak is over half a perfect crystal's. Glassy ones have 0.15 to 0.4 of it, and some lie between.", "The hybrid's gaps of these glasses can miss those of real films by about 2 eV either way. Silica's is 9.9 eV against a measured 8.9 (Afanas'ev and Stesmans, 2000), and MgO's barriers on GaN are 2.3 eV for holes and 0.1 for electrons, against a measured 1.2 and 2.8 (Supardan and colleagues, 2019)."], "against_photoemission": "This very pair wasn't compared. In the check's Al₂O₃ on 4H-SiC, the insulator's conduction edge over the channel's valence edge is 0.82 eV below one group's measured value, and the barrier for holes is 0.71 eV above one group's measured value. In the check's Al₂Hf₂O₇ on 4H-SiC, the insulator's conduction edge over the channel's valence edge is 0.24 eV below one group's measured value, and the barrier for holes is 1.01 eV above one group's measured value. Nitrogen moves the valence edge, and this design may miss by another amount.", "quench_ps": 13.8, "partly_crystallised": false, "strongest_bragg_peak_of_the_cations": 0.172, "barriers_ev": {"electrons": 0.557, "holes": 1.462}, "r2scan_gap_at_one_k_point_ev": 1.322, "largest_force_left_ev_angstrom": 0.029, "structure_from_learned_potential": {"lattice_angstrom": [[9.228, 5.328, 0.0], [-9.228, 5.328, 0.0], [0.0, 0.0, 45.357]], "sites_fractional": [["Si", 0.0023, 0.5022, 0.6059], ["Si", 0.1743, 0.8355, 0.6066], ["Si", 0.0029, 0.0006, 0.6047], ["Si", 0.165, 0.3308, 0.6046], ["Si", 0.3329, 0.663, 0.6052], ["Si", 0.3349, 0.1692, 0.6028], ["Si", 0.5011, 0.5009, 0.6056], ["Si", 0.6664, 0.8361, 0.604], ["Si", 0.5026, 0.0056, 0.6033], ["Si", 0.6648, 0.3305, 0.6031], ["Si", 0.8343, 0.6678, 0.5965], ["Si", 0.8339, 0.1687, 0.6026], ["C", 0.1678, 0.6673, 0.5914], ["C", 0.3341, 0.0015, 0.5901], ["C", 0.1666, 0.1653, 0.5899], ["C", 0.3349, 0.4985, 0.5907], ["C", 0.4994, 0.8345, 0.5908], ["C", 0.5023, 0.3365, 0.5899], ["C", 0.6667, 0.6685, 0.5904], ["C", 0.8353, 0.0003, 0.5906], ["C", 0.6683, 0.169, 0.5888], ["C", 0.8329, 0.4992, 0.591], ["C", 0.0042, 0.8334, 0.5912], ["C", 0.0007, 0.3361, 0.5904], ["Si", 0.1673, 0.6668, 0.5494], ["Si", 0.3333, 0.9998, 0.5487], ["Si", 0.1665, 0.1667, 0.5486], ["Si", 0.3333, 0.4994, 0.5492], ["Si", 0.4995, 0.8335, 0.549], ["Si", 0.4998, 0.3337, 0.5485], ["Si", 0.6657, 0.6667, 0.548], ["Si", 0.8338, 0.0004, 0.5487], ["Si", 0.6665, 0.1669, 0.5479], ["Si", 0.8334, 0.4991, 0.5481], ["Si", 0.0018, 0.8341, 0.5483], ["Si", 0.0008, 0.3344, 0.5489], ["C", 0.1667, 0.5, 0.5349], ["C", 0.3333, 0.8333, 0.5349], ["C", 0.1667, 1.0, 0.5349], ["C", 0.3333, 0.3333, 0.5349], ["C", 0.5, 0.6667, 0.5349], ["C", 0.5, 0.1667, 0.5349], ["C", 0.6667, 0.5, 0.5349], ["C", 0.8333, 0.8333, 0.5349], ["C", 0.6667, 1.0, 0.5349], ["C", 0.8333, 0.3333, 0.5349], ["C", 0.0, 0.6667, 0.5349], ["C", 0.0, 0.1667, 0.5349], ["Si", 0.1667, 0.5, 0.4932], ["Si", 0.3333, 0.8333, 0.4932], ["Si", 0.1667, 1.0, 0.4932], ["Si", 0.3333, 0.3333, 0.4932], ["Si", 0.5, 0.6667, 0.4932], ["Si", 0.5, 0.1667, 0.4932], ["Si", 0.6667, 0.5, 0.4932], ["Si", 0.8333, 0.8333, 0.4932], ["Si", 0.6667, 1.0, 0.4932], ["Si", 0.8333, 0.3333, 0.4932], ["Si", 0.0, 0.6667, 0.4932], ["Si", 0.0, 0.1667, 0.4932], ["C", 0.1667, 0.6667, 0.4793], ["C", 0.3333, 0.0, 0.4793], ["C", 0.1667, 0.1667, 0.4793], ["C", 0.3333, 0.5, 0.4793], ["C", 0.5, 0.8333, 0.4793], ["C", 0.5, 0.3333, 0.4793], ["C", 0.6667, 0.6667, 0.4793], ["C", 0.8333, 0.0, 0.4793], ["C", 0.6667, 0.1667, 0.4793], ["C", 0.8333, 0.5, 0.4793], ["C", 0.0, 0.8333, 0.4793], ["C", 0.0, 0.3333, 0.4793], ["Si", 0.1667, 0.6667, 0.4376], ["Si", 0.3333, 0.0, 0.4376], ["Si", 0.1667, 0.1667, 0.4376], ["Si", 0.3333, 0.5, 0.4376], ["Si", 0.5, 0.8333, 0.4376], ["Si", 0.5, 0.3333, 0.4376], ["Si", 0.6667, 0.6667, 0.4376], ["Si", 0.8333, 0.0, 0.4376], ["Si", 0.6667, 0.1667, 0.4376], ["Si", 0.8333, 0.5, 0.4376], ["Si", 0.0, 0.8333, 0.4376], ["Si", 0.0, 0.3333, 0.4376], ["C", 1.0, 0.5, 0.4239], ["C", 0.1667, 0.8333, 0.4239], ["C", 0.0, 0.0, 0.4239], ["C", 0.1667, 0.3333, 0.4239], ["C", 0.3333, 0.6667, 0.4239], ["C", 0.3333, 0.1667, 0.4239], ["C", 0.5, 0.5, 0.4239], ["C", 0.6667, 0.8333, 0.4239], ["C", 0.5, 1.0, 0.4239], ["C", 0.6667, 0.3333, 0.4239], ["C", 0.8333, 0.6667, 0.4239], ["C", 0.8333, 0.1667, 0.4239], ["Si", 1.0, 0.5, 0.3821], ["Si", 0.1667, 0.8333, 0.3821], ["Si", 0.0, 0.0, 0.3821], ["Si", 0.1667, 0.3333, 0.3821], ["Si", 0.3333, 0.6667, 0.3821], ["Si", 0.3333, 0.1667, 0.3821], ["Si", 0.5, 0.5, 0.3821], ["Si", 0.6667, 0.8333, 0.3821], ["Si", 0.5, 1.0, 0.3821], ["Si", 0.6667, 0.3333, 0.3821], ["Si", 0.8333, 0.6667, 0.3821], ["Si", 0.8333, 0.1667, 0.3821], ["C", 0.1667, 0.6667, 0.3682], ["C", 0.3333, 0.0, 0.3682], ["C", 0.1667, 0.1667, 0.3682], ["C", 0.3333, 0.5, 0.3682], ["C", 0.5, 0.8333, 0.3682], ["C", 0.5, 0.3333, 0.3682], ["C", 0.6667, 0.6667, 0.3682], ["C", 0.8333, 0.0, 0.3682], ["C", 0.6667, 0.1667, 0.3682], ["C", 0.8333, 0.5, 0.3682], ["C", 0.0, 0.8333, 0.3682], ["C", 0.0, 0.3333, 0.3682], ["H", 0.1667, 0.6667, 0.3446], ["H", 0.3333, 0.0, 0.3446], ["H", 0.1667, 0.1667, 0.3446], ["H", 0.3333, 0.5, 0.3446], ["H", 0.5, 0.8333, 0.3446], ["H", 0.5, 0.3333, 0.3446], ["H", 0.6667, 0.6667, 0.3446], ["H", 0.8333, 0.0, 0.3446], ["H", 0.6667, 0.1667, 0.3446], ["H", 0.8333, 0.5, 0.3446], ["H", 0.0, 0.8333, 0.3446], ["H", 0.0, 0.3333, 0.3446], ["Si", 0.9968, 0.4996, 0.0004], ["Si", 0.167, 0.835, 0.9994], ["Si", 0.9989, 0.0025, 0.9971], ["Si", 0.1626, 0.3392, 0.9994], ["Si", 0.3311, 0.6685, 0.0005], ["Si", 0.3353, 0.1647, 0.9993], ["Si", 0.4937, 0.4983, 0.0006], ["Si", 0.6638, 0.8375, 0.0004], ["Si", 0.499, 0.002, 0.0009], ["Si", 0.6692, 0.3389, 0.9993], ["Si", 0.8357, 0.6739, 0.0011], ["Si", 0.8318, 0.1656, 0.9995], ["C", 0.1643, 0.6675, 0.0136], ["C", 0.3322, 0.9998, 0.0143], ["C", 0.1674, 0.1697, 0.0115], ["C", 0.3303, 0.5024, 0.0142], ["C", 0.498, 0.8352, 0.0144], ["C", 0.4997, 0.3334, 0.0132], ["C", 0.664, 0.6685, 0.0131], ["C", 0.8335, 0.0002, 0.0134], ["C", 0.6661, 0.1698, 0.0131], ["C", 0.8328, 0.5043, 0.0142], ["C", 0.0028, 0.8393, 0.0132], ["C", 0.9958, 0.3331, 0.0142], ["Si", 0.1662, 0.6668, 0.0554], ["Si", 0.3329, 0.9999, 0.0557], ["Si", 0.1665, 0.167, 0.0545], ["Si", 0.3325, 0.5003, 0.0557], ["Si", 0.4997, 0.8336, 0.0559], ["Si", 0.4999, 0.333, 0.0553], ["Si", 0.6661, 0.667, 0.0554], ["Si", 0.8339, 0.0001, 0.0552], ["Si", 0.6668, 0.1675, 0.0552], ["Si", 0.8332, 0.5005, 0.0557], ["Si", 0.0009, 0.8349, 0.0552], ["Si", 0.9992, 0.3331, 0.0555], ["C", 0.1667, 0.5, 0.0693], ["C", 0.3333, 0.8333, 0.0693], ["C", 0.1667, 1.0, 0.0693], ["C", 0.3333, 0.3333, 0.0693], ["C", 0.5, 0.6667, 0.0693], ["C", 0.5, 0.1667, 0.0693], ["C", 0.6667, 0.5, 0.0693], ["C", 0.8333, 0.8333, 0.0693], ["C", 0.6667, 1.0, 0.0693], ["C", 0.8333, 0.3333, 0.0693], ["C", 0.0, 0.6667, 0.0693], ["C", 0.0, 0.1667, 0.0693], ["Si", 0.1667, 0.5, 0.111], ["Si", 0.3333, 0.8333, 0.111], ["Si", 0.1667, 1.0, 0.111], ["Si", 0.3333, 0.3333, 0.111], ["Si", 0.5, 0.6667, 0.111], ["Si", 0.5, 0.1667, 0.111], ["Si", 0.6667, 0.5, 0.111], ["Si", 0.8333, 0.8333, 0.111], ["Si", 0.6667, 1.0, 0.111], ["Si", 0.8333, 0.3333, 0.111], ["Si", 0.0, 0.6667, 0.111], ["Si", 0.0, 0.1667, 0.111], ["C", 0.1667, 0.6667, 0.1249], ["C", 0.3333, 0.0, 0.1249], ["C", 0.1667, 0.1667, 0.1249], ["C", 0.3333, 0.5, 0.1249], ["C", 0.5, 0.8333, 0.1249], ["C", 0.5, 0.3333, 0.1249], ["C", 0.6667, 0.6667, 0.1249], ["C", 0.8333, 0.0, 0.1249], ["C", 0.6667, 0.1667, 0.1249], ["C", 0.8333, 0.5, 0.1249], ["C", 0.0, 0.8333, 0.1249], ["C", 0.0, 0.3333, 0.1249], ["Si", 0.1667, 0.6667, 0.1665], ["Si", 0.3333, 0.0, 0.1665], ["Si", 0.1667, 0.1667, 0.1665], ["Si", 0.3333, 0.5, 0.1665], ["Si", 0.5, 0.8333, 0.1665], ["Si", 0.5, 0.3333, 0.1665], ["Si", 0.6667, 0.6667, 0.1665], ["Si", 0.8333, 0.0, 0.1665], ["Si", 0.6667, 0.1667, 0.1665], ["Si", 0.8333, 0.5, 0.1665], ["Si", 0.0, 0.8333, 0.1665], ["Si", 0.0, 0.3333, 0.1665], ["C", 1.0, 0.5, 0.1803], ["C", 0.1667, 0.8333, 0.1803], ["C", 0.0, 0.0, 0.1803], ["C", 0.1667, 0.3333, 0.1803], ["C", 0.3333, 0.6667, 0.1803], ["C", 0.3333, 0.1667, 0.1803], ["C", 0.5, 0.5, 0.1803], ["C", 0.6667, 0.8333, 0.1803], ["C", 0.5, 1.0, 0.1803], ["C", 0.6667, 0.3333, 0.1803], ["C", 0.8333, 0.6667, 0.1803], ["C", 0.8333, 0.1667, 0.1803], ["Si", 1.0, 0.5, 0.222], ["Si", 0.1667, 0.8333, 0.222], ["Si", 0.0, 0.0, 0.222], ["Si", 0.1667, 0.3333, 0.222], ["Si", 0.3333, 0.6667, 0.222], ["Si", 0.3333, 0.1667, 0.222], ["Si", 0.5, 0.5, 0.222], ["Si", 0.6667, 0.8333, 0.222], ["Si", 0.5, 1.0, 0.222], ["Si", 0.6667, 0.3333, 0.222], ["Si", 0.8333, 0.6667, 0.222], ["Si", 0.8333, 0.1667, 0.222], ["C", 0.1667, 0.6667, 0.236], ["C", 0.3333, 0.0, 0.236], ["C", 0.1667, 0.1667, 0.236], ["C", 0.3333, 0.5, 0.236], ["C", 0.5, 0.8333, 0.236], ["C", 0.5, 0.3333, 0.236], ["C", 0.6667, 0.6667, 0.236], ["C", 0.8333, 0.0, 0.236], ["C", 0.6667, 0.1667, 0.236], ["C", 0.8333, 0.5, 0.236], ["C", 0.0, 0.8333, 0.236], ["C", 0.0, 0.3333, 0.236], ["H", 0.1667, 0.6667, 0.2595], ["H", 0.3333, 0.0, 0.2595], ["H", 0.1667, 0.1667, 0.2595], ["H", 0.3333, 0.5, 0.2595], ["H", 0.5, 0.8333, 0.2595], ["H", 0.5, 0.3333, 0.2595], ["H", 0.6667, 0.6667, 0.2595], ["H", 0.8333, 0.0, 0.2595], ["H", 0.6667, 0.1667, 0.2595], ["H", 0.8333, 0.5, 0.2595], ["H", 0.0, 0.8333, 0.2595], ["H", 0.0, 0.3333, 0.2595], ["O", 0.799, 0.9693, 0.7263], ["N", 0.2232, 0.6169, 0.8395], ["Al", 0.8618, 0.7013, 0.7113], ["Al", 0.9564, 0.4772, 0.6787], ["O", 0.0337, 0.7253, 0.7771], ["Al", 0.3303, 0.4629, 0.7746], ["O", 0.155, 0.3527, 0.9639], ["La", 0.7855, 0.3507, 0.8088], ["O", 0.8029, 0.3919, 0.7575], ["O", 0.0891, 0.4486, 0.8949], ["O", 0.7566, 0.6467, 0.745], ["La", 0.0505, 0.5302, 0.7452], ["O", 0.9713, 0.2759, 0.8432], ["O", 0.9873, 0.5065, 0.641], ["O", 0.1202, 0.5166, 0.6973], ["O", 0.9898, 0.4983, 0.9645], ["O", 0.0079, 0.9916, 0.6402], ["O", 0.2966, 0.9331, 0.7092], ["O", 0.4864, 0.989, 0.9642], ["Al", 0.1303, 0.9995, 0.8798], ["O", 0.7208, 0.1209, 0.7922], ["O", 0.3874, 0.8819, 0.9175], ["O", 0.3059, 0.6164, 0.7743], ["O", 0.4885, 0.6859, 0.6927], ["O", 0.5158, 0.7156, 0.8194], ["Al", 0.6034, 0.6762, 0.6649], ["O", 0.2422, 0.0435, 0.8485], ["Al", 0.971, 0.9886, 0.7368], ["Al", 0.9112, 0.1192, 0.8669], ["La", 0.7094, 0.4875, 0.8748], ["O", 0.9864, 0.8253, 0.8692], ["O", 0.8826, 0.5296, 0.9149], ["N", 0.5185, 0.504, 0.6437], ["Al", 0.1553, 0.2571, 0.7358], ["O", 0.6538, 0.3159, 0.6402], ["O", 0.1412, 0.1071, 0.7573], ["O", 0.4732, 0.4819, 0.9652], ["Al", 0.6827, 0.174, 0.6604], ["La", 0.5547, 0.3842, 0.7398], ["O", 0.6475, 0.8445, 0.964], ["O", 0.6942, 0.7298, 0.873], ["La", 0.1377, 0.6379, 0.9277], ["La", 0.8021, 0.8468, 0.9256], ["O", 0.4852, 0.1682, 0.773], ["Al", 0.5943, 0.6041, 0.8156], ["Al", 0.7728, 0.5265, 0.9442], ["O", 0.3525, 0.189, 0.6388], ["O", 0.3335, 0.654, 0.6407], ["Al", 0.8351, 0.8114, 0.8479], ["La", 0.1121, 0.7647, 0.8306], ["Al", 0.8664, 0.7317, 0.7786], ["La", 0.5822, 0.7589, 0.7411], ["La", 0.7453, 0.1614, 0.733], ["La", 0.2049, 0.2253, 0.9324], ["La", 0.9787, 0.1405, 0.7976], ["La", 0.2719, 0.4393, 0.6802], ["Al", 0.5088, 0.3356, 0.6563], ["O", 0.7591, 0.0854, 0.8877], ["La", 0.2461, 0.9452, 0.7556], ["N", 0.3344, 0.416, 0.7358], ["Al", 0.354, 0.7146, 0.8088], ["O", 0.4745, 0.2908, 0.693], ["O", 0.6325, 0.0336, 0.6875], ["O", 0.7596, 0.7313, 0.6855], ["O", 0.0132, 0.2872, 0.7526], ["O", 0.1809, 0.8411, 0.9627], ["O", 0.5162, 0.7185, 0.9187], ["O", 0.3358, 0.6812, 0.964], ["N", 0.0787, 0.154, 0.702], ["O", 0.531, 0.9402, 0.7511], ["O", 0.34, 0.144, 0.9629], ["Al", 0.498, 0.5495, 0.9305], ["O", 0.9925, 0.0003, 0.9607], ["O", 0.8839, 0.9905, 0.8392], ["O", 0.5177, 0.0299, 0.6389], ["O", 0.6702, 0.5772, 0.9214], ["O", 0.8157, 0.1622, 0.6381], ["O", 0.813, 0.3017, 0.6868], ["O", 0.0143, 0.8693, 0.7189], ["O", 0.687, 0.3592, 0.9629], ["O", 0.6256, 0.2586, 0.8996], ["O", 0.5038, 0.468, 0.8431], ["La", 0.3801, 0.2405, 0.8188], ["O", 0.5928, 0.2549, 0.8386], ["Al", 0.3279, 0.9875, 0.9426], ["La", 0.4224, 0.6089, 0.8699], ["N", 0.7922, 0.6789, 0.8164], ["O", 0.6622, 0.8249, 0.6399], ["O", 0.9186, 0.5818, 0.703], ["O", 0.1924, 0.8521, 0.642], ["La", 0.8572, 0.0193, 0.6743], ["Al", 0.5287, 0.0241, 0.7855], ["Al", 0.4836, 0.8298, 0.945], ["O", 0.2419, 0.0214, 0.9103], ["O", 0.3778, 0.4263, 0.9049], ["O", 0.842, 0.685, 0.9648], ["O", 0.0373, 0.0964, 0.8899], ["N", 0.3614, 0.8928, 0.8044], ["Al", 0.0614, 0.4614, 0.8569], ["O", 0.5144, 0.5057, 0.7828], ["La", 0.5211, 0.0651, 0.8753], ["O", 0.8932, 0.9066, 0.7728], ["La", 0.3928, 0.842, 0.6754], ["La", 0.8364, 0.283, 0.9252], ["La", 0.1958, 0.0347, 0.6779], ["O", 0.2278, 0.3244, 0.8003], ["O", 0.9268, 0.5105, 0.8477], ["O", 0.1524, 0.3164, 0.6395], ["O", 0.8258, 0.1559, 0.964]]}, "structure_after_r2scan": {"lattice_angstrom": [[9.228, 5.328, 0.0], [-9.228, 5.328, 0.0], [0.0, 0.0, 45.357]], "sites_fractional": [["Si", 0.0018, 0.5001, 0.606], ["Si", 0.1742, 0.833, 0.6066], ["Si", 0.0031, 0.9988, 0.6047], ["Si", 0.1643, 0.3291, 0.605], ["Si", 0.3322, 0.6603, 0.6054], ["Si", 0.3344, 0.1674, 0.6032], ["Si", 0.5011, 0.4986, 0.6058], ["Si", 0.666, 0.8341, 0.6042], ["Si", 0.5023, 0.0039, 0.6037], ["Si", 0.6656, 0.3285, 0.6032], ["Si", 0.8345, 0.6665, 0.597], ["Si", 0.8338, 0.1664, 0.6027], ["C", 0.1675, 0.6651, 0.5914], ["C", 0.3342, 0.0004, 0.5903], ["C", 0.1668, 0.1644, 0.5901], ["C", 0.3345, 0.4965, 0.5909], ["C", 0.4991, 0.8328, 0.5911], ["C", 0.5024, 0.3343, 0.5902], ["C", 0.6667, 0.6669, 0.5905], ["C", 0.835, 0.9985, 0.5907], ["C", 0.6683, 0.1671, 0.5889], ["C", 0.8328, 0.4979, 0.591], ["C", 0.0041, 0.8318, 0.5911], ["C", 0.0003, 0.3342, 0.5905], ["Si", 0.1673, 0.6663, 0.5496], ["Si", 0.3333, 0.9995, 0.5489], ["Si", 0.1665, 0.1665, 0.5488], ["Si", 0.3332, 0.4988, 0.5493], ["Si", 0.4994, 0.8334, 0.5492], ["Si", 0.4998, 0.3333, 0.5487], ["Si", 0.6658, 0.6665, 0.5481], ["Si", 0.8337, 0.0, 0.5489], ["Si", 0.6664, 0.1665, 0.5481], ["Si", 0.8333, 0.499, 0.5481], ["Si", 0.0016, 0.8336, 0.5484], ["Si", 0.0008, 0.3341, 0.5491], ["C", 0.1667, 0.5, 0.5349], ["C", 0.3333, 0.8333, 0.5349], ["C", 0.1667, 1.0, 0.5349], ["C", 0.3333, 0.3333, 0.5349], ["C", 0.5, 0.6667, 0.5349], ["C", 0.5, 0.1667, 0.5349], ["C", 0.6667, 0.5, 0.5349], ["C", 0.8333, 0.8333, 0.5349], ["C", 0.6667, 1.0, 0.5349], ["C", 0.8333, 0.3333, 0.5349], ["C", 0.0, 0.6667, 0.5349], ["C", 0.0, 0.1667, 0.5349], ["Si", 0.1667, 0.5, 0.4932], ["Si", 0.3333, 0.8333, 0.4932], ["Si", 0.1667, 1.0, 0.4932], ["Si", 0.3333, 0.3333, 0.4932], ["Si", 0.5, 0.6667, 0.4932], ["Si", 0.5, 0.1667, 0.4932], ["Si", 0.6667, 0.5, 0.4932], ["Si", 0.8333, 0.8333, 0.4932], ["Si", 0.6667, 1.0, 0.4932], ["Si", 0.8333, 0.3333, 0.4932], ["Si", 0.0, 0.6667, 0.4932], ["Si", 0.0, 0.1667, 0.4932], ["C", 0.1667, 0.6667, 0.4793], ["C", 0.3333, 0.0, 0.4793], ["C", 0.1667, 0.1667, 0.4793], ["C", 0.3333, 0.5, 0.4793], ["C", 0.5, 0.8333, 0.4793], ["C", 0.5, 0.3333, 0.4793], ["C", 0.6667, 0.6667, 0.4793], ["C", 0.8333, 0.0, 0.4793], ["C", 0.6667, 0.1667, 0.4793], ["C", 0.8333, 0.5, 0.4793], ["C", 0.0, 0.8333, 0.4793], ["C", 0.0, 0.3333, 0.4793], ["Si", 0.1667, 0.6667, 0.4376], ["Si", 0.3333, 0.0, 0.4376], ["Si", 0.1667, 0.1667, 0.4376], ["Si", 0.3333, 0.5, 0.4376], ["Si", 0.5, 0.8333, 0.4376], ["Si", 0.5, 0.3333, 0.4376], ["Si", 0.6667, 0.6667, 0.4376], ["Si", 0.8333, 0.0, 0.4376], ["Si", 0.6667, 0.1667, 0.4376], ["Si", 0.8333, 0.5, 0.4376], ["Si", 0.0, 0.8333, 0.4376], ["Si", 0.0, 0.3333, 0.4376], ["C", 1.0, 0.5, 0.4239], ["C", 0.1667, 0.8333, 0.4239], ["C", 0.0, 0.0, 0.4239], ["C", 0.1667, 0.3333, 0.4239], ["C", 0.3333, 0.6667, 0.4239], ["C", 0.3333, 0.1667, 0.4239], ["C", 0.5, 0.5, 0.4239], ["C", 0.6667, 0.8333, 0.4239], ["C", 0.5, 1.0, 0.4239], ["C", 0.6667, 0.3333, 0.4239], ["C", 0.8333, 0.6667, 0.4239], ["C", 0.8333, 0.1667, 0.4239], ["Si", 1.0, 0.5, 0.3821], ["Si", 0.1667, 0.8333, 0.3821], ["Si", 0.0, 0.0, 0.3821], ["Si", 0.1667, 0.3333, 0.3821], ["Si", 0.3333, 0.6667, 0.3821], ["Si", 0.3333, 0.1667, 0.3821], ["Si", 0.5, 0.5, 0.3821], ["Si", 0.6667, 0.8333, 0.3821], ["Si", 0.5, 1.0, 0.3821], ["Si", 0.6667, 0.3333, 0.3821], ["Si", 0.8333, 0.6667, 0.3821], ["Si", 0.8333, 0.1667, 0.3821], ["C", 0.1667, 0.6667, 0.3682], ["C", 0.3333, 0.0, 0.3682], ["C", 0.1667, 0.1667, 0.3682], ["C", 0.3333, 0.5, 0.3682], ["C", 0.5, 0.8333, 0.3682], ["C", 0.5, 0.3333, 0.3682], ["C", 0.6667, 0.6667, 0.3682], ["C", 0.8333, 0.0, 0.3682], ["C", 0.6667, 0.1667, 0.3682], ["C", 0.8333, 0.5, 0.3682], ["C", 0.0, 0.8333, 0.3682], ["C", 0.0, 0.3333, 0.3682], ["H", 0.1667, 0.6667, 0.3446], ["H", 0.3333, 0.0, 0.3446], ["H", 0.1667, 0.1667, 0.3446], ["H", 0.3333, 0.5, 0.3446], ["H", 0.5, 0.8333, 0.3446], ["H", 0.5, 0.3333, 0.3446], ["H", 0.6667, 0.6667, 0.3446], ["H", 0.8333, 0.0, 0.3446], ["H", 0.6667, 0.1667, 0.3446], ["H", 0.8333, 0.5, 0.3446], ["H", 0.0, 0.8333, 0.3446], ["H", 0.0, 0.3333, 0.3446], ["Si", 0.9971, 0.4981, 0.0007], ["Si", 0.1664, 0.8327, 0.9997], ["Si", 0.9979, 0.0004, 0.9975], ["Si", 0.1629, 0.3369, 0.9997], ["Si", 0.3311, 0.6667, 0.0009], ["Si", 0.3346, 0.1631, 0.9995], ["Si", 0.494, 0.4972, 0.0008], ["Si", 0.6637, 0.836, 0.0008], ["Si", 0.4986, 0.0004, 0.0011], ["Si", 0.669, 0.3376, 0.9995], ["Si", 0.8349, 0.6719, 0.0013], ["Si", 0.8316, 0.1645, 0.9998], ["C", 0.1645, 0.666, 0.0138], ["C", 0.3319, 0.9984, 0.0144], ["C", 0.167, 0.1677, 0.0118], ["C", 0.3305, 0.5008, 0.0144], ["C", 0.498, 0.834, 0.0146], ["C", 0.4994, 0.3321, 0.0133], ["C", 0.664, 0.6673, 0.0134], ["C", 0.833, 0.9991, 0.0137], ["C", 0.6657, 0.1684, 0.0132], ["C", 0.833, 0.5031, 0.0144], ["C", 0.0021, 0.8372, 0.0134], ["C", 0.9963, 0.3319, 0.0144], ["Si", 0.1661, 0.6665, 0.0555], ["Si", 0.3329, 0.9996, 0.0557], ["Si", 0.1665, 0.1665, 0.0545], ["Si", 0.3324, 0.5, 0.0556], ["Si", 0.4996, 0.8334, 0.0559], ["Si", 0.4998, 0.3326, 0.0552], ["Si", 0.666, 0.6668, 0.0553], ["Si", 0.8338, 0.9998, 0.0552], ["Si", 0.6665, 0.1672, 0.0552], ["Si", 0.8332, 0.5003, 0.0556], ["Si", 0.0008, 0.8345, 0.0552], ["Si", 0.9992, 0.3328, 0.0555], ["C", 0.1667, 0.5, 0.0693], ["C", 0.3333, 0.8333, 0.0693], ["C", 0.1667, 1.0, 0.0693], ["C", 0.3333, 0.3333, 0.0693], ["C", 0.5, 0.6667, 0.0693], ["C", 0.5, 0.1667, 0.0693], ["C", 0.6667, 0.5, 0.0693], ["C", 0.8333, 0.8333, 0.0693], ["C", 0.6667, 1.0, 0.0693], ["C", 0.8333, 0.3333, 0.0693], ["C", 0.0, 0.6667, 0.0693], ["C", 0.0, 0.1667, 0.0693], ["Si", 0.1667, 0.5, 0.111], ["Si", 0.3333, 0.8333, 0.111], ["Si", 0.1667, 1.0, 0.111], ["Si", 0.3333, 0.3333, 0.111], ["Si", 0.5, 0.6667, 0.111], ["Si", 0.5, 0.1667, 0.111], ["Si", 0.6667, 0.5, 0.111], ["Si", 0.8333, 0.8333, 0.111], ["Si", 0.6667, 1.0, 0.111], ["Si", 0.8333, 0.3333, 0.111], ["Si", 0.0, 0.6667, 0.111], ["Si", 0.0, 0.1667, 0.111], ["C", 0.1667, 0.6667, 0.1249], ["C", 0.3333, 0.0, 0.1249], ["C", 0.1667, 0.1667, 0.1249], ["C", 0.3333, 0.5, 0.1249], ["C", 0.5, 0.8333, 0.1249], ["C", 0.5, 0.3333, 0.1249], ["C", 0.6667, 0.6667, 0.1249], ["C", 0.8333, 0.0, 0.1249], ["C", 0.6667, 0.1667, 0.1249], ["C", 0.8333, 0.5, 0.1249], ["C", 0.0, 0.8333, 0.1249], ["C", 0.0, 0.3333, 0.1249], ["Si", 0.1667, 0.6667, 0.1665], ["Si", 0.3333, 0.0, 0.1665], ["Si", 0.1667, 0.1667, 0.1665], ["Si", 0.3333, 0.5, 0.1665], ["Si", 0.5, 0.8333, 0.1665], ["Si", 0.5, 0.3333, 0.1665], ["Si", 0.6667, 0.6667, 0.1665], ["Si", 0.8333, 0.0, 0.1665], ["Si", 0.6667, 0.1667, 0.1665], ["Si", 0.8333, 0.5, 0.1665], ["Si", 0.0, 0.8333, 0.1665], ["Si", 0.0, 0.3333, 0.1665], ["C", 1.0, 0.5, 0.1803], ["C", 0.1667, 0.8333, 0.1803], ["C", 0.0, 0.0, 0.1803], ["C", 0.1667, 0.3333, 0.1803], ["C", 0.3333, 0.6667, 0.1803], ["C", 0.3333, 0.1667, 0.1803], ["C", 0.5, 0.5, 0.1803], ["C", 0.6667, 0.8333, 0.1803], ["C", 0.5, 1.0, 0.1803], ["C", 0.6667, 0.3333, 0.1803], ["C", 0.8333, 0.6667, 0.1803], ["C", 0.8333, 0.1667, 0.1803], ["Si", 1.0, 0.5, 0.222], ["Si", 0.1667, 0.8333, 0.222], ["Si", 0.0, 0.0, 0.222], ["Si", 0.1667, 0.3333, 0.222], ["Si", 0.3333, 0.6667, 0.222], ["Si", 0.3333, 0.1667, 0.222], ["Si", 0.5, 0.5, 0.222], ["Si", 0.6667, 0.8333, 0.222], ["Si", 0.5, 1.0, 0.222], ["Si", 0.6667, 0.3333, 0.222], ["Si", 0.8333, 0.6667, 0.222], ["Si", 0.8333, 0.1667, 0.222], ["C", 0.1667, 0.6667, 0.236], ["C", 0.3333, 0.0, 0.236], ["C", 0.1667, 0.1667, 0.236], ["C", 0.3333, 0.5, 0.236], ["C", 0.5, 0.8333, 0.236], ["C", 0.5, 0.3333, 0.236], ["C", 0.6667, 0.6667, 0.236], ["C", 0.8333, 0.0, 0.236], ["C", 0.6667, 0.1667, 0.236], ["C", 0.8333, 0.5, 0.236], ["C", 0.0, 0.8333, 0.236], ["C", 0.0, 0.3333, 0.236], ["H", 0.1667, 0.6667, 0.2595], ["H", 0.3333, 0.0, 0.2595], ["H", 0.1667, 0.1667, 0.2595], ["H", 0.3333, 0.5, 0.2595], ["H", 0.5, 0.8333, 0.2595], ["H", 0.5, 0.3333, 0.2595], ["H", 0.6667, 0.6667, 0.2595], ["H", 0.8333, 0.0, 0.2595], ["H", 0.6667, 0.1667, 0.2595], ["H", 0.8333, 0.5, 0.2595], ["H", 0.0, 0.8333, 0.2595], ["H", 0.0, 0.3333, 0.2595], ["O", 0.7964, 0.955, 0.7262], ["N", 0.225, 0.6088, 0.8417], ["Al", 0.8639, 0.6908, 0.7107], ["Al", 0.9599, 0.4687, 0.6785], ["O", 0.0329, 0.7124, 0.7772], ["Al", 0.3275, 0.4494, 0.775], ["O", 0.1563, 0.3465, 0.9641], ["La", 0.7884, 0.3352, 0.8094], ["O", 0.8016, 0.3785, 0.7582], ["O", 0.079, 0.432, 0.8964], ["O", 0.7566, 0.6354, 0.7444], ["La", 0.0483, 0.5173, 0.7451], ["O", 0.9709, 0.2648, 0.844], ["O", 0.9849, 0.5016, 0.6411], ["O", 0.1242, 0.5088, 0.6972], ["O", 0.9914, 0.4961, 0.9648], ["O", 0.008, 0.9879, 0.6402], ["O", 0.2994, 0.9238, 0.7087], ["O", 0.4845, 0.9851, 0.9644], ["Al", 0.128, 0.9882, 0.8801], ["O", 0.7187, 0.1045, 0.7928], ["O", 0.3855, 0.8764, 0.9177], ["O", 0.2968, 0.5991, 0.7755], ["O", 0.4983, 0.68, 0.6931], ["O", 0.5152, 0.7039, 0.8182], ["Al", 0.6113, 0.6722, 0.6647], ["O", 0.2402, 0.034, 0.8489], ["Al", 0.9719, 0.9782, 0.7362], ["Al", 0.9099, 0.1078, 0.8675], ["La", 0.7109, 0.4799, 0.8748], ["O", 0.986, 0.8131, 0.8694], ["O", 0.8834, 0.5272, 0.9153], ["N", 0.5203, 0.5002, 0.6438], ["Al", 0.1545, 0.2447, 0.736], ["O", 0.6557, 0.3127, 0.6405], ["O", 0.142, 0.0957, 0.7581], ["O", 0.4757, 0.482, 0.9655], ["Al", 0.6836, 0.1699, 0.6606], ["La", 0.557, 0.3729, 0.7402], ["O", 0.6477, 0.842, 0.9643], ["O", 0.6939, 0.7208, 0.8723], ["La", 0.1387, 0.6324, 0.9283], ["La", 0.8042, 0.8458, 0.9262], ["O", 0.4853, 0.1547, 0.7734], ["Al", 0.594, 0.5922, 0.8152], ["Al", 0.7717, 0.5235, 0.9442], ["O", 0.3512, 0.1864, 0.6393], ["O", 0.3332, 0.6488, 0.6409], ["Al", 0.8356, 0.8006, 0.8475], ["La", 0.1118, 0.7538, 0.8305], ["Al", 0.8664, 0.72, 0.7781], ["La", 0.5814, 0.7457, 0.7427], ["La", 0.7423, 0.1476, 0.7338], ["La", 0.2034, 0.2199, 0.9323], ["La", 0.9786, 0.1263, 0.7977], ["La", 0.2794, 0.4337, 0.6803], ["Al", 0.5101, 0.3312, 0.6561], ["O", 0.7597, 0.0728, 0.8894], ["La", 0.2445, 0.9322, 0.755], ["N", 0.3324, 0.4047, 0.7359], ["Al", 0.3509, 0.7015, 0.8095], ["O", 0.4805, 0.2903, 0.6929], ["O", 0.6323, 0.0289, 0.6878], ["O", 0.772, 0.725, 0.6832], ["O", 0.0113, 0.273, 0.753], ["O", 0.1797, 0.8367, 0.9631], ["O", 0.516, 0.715, 0.9189], ["O", 0.3363, 0.6786, 0.9645], ["N", 0.0749, 0.135, 0.7032], ["O", 0.528, 0.925, 0.7518], ["O", 0.3375, 0.1403, 0.9632], ["Al", 0.4984, 0.5461, 0.9306], ["O", 0.9904, 0.9967, 0.9611], ["O", 0.8856, 0.9804, 0.8398], ["O", 0.5176, 0.0275, 0.6394], ["O", 0.6691, 0.5721, 0.9212], ["O", 0.815, 0.1579, 0.6382], ["O", 0.8185, 0.2924, 0.6871], ["O", 0.0167, 0.8559, 0.72], ["O", 0.6875, 0.3579, 0.9633], ["O", 0.6252, 0.252, 0.9007], ["O", 0.505, 0.457, 0.8428], ["La", 0.3815, 0.2267, 0.8187], ["O", 0.5956, 0.2452, 0.8393], ["Al", 0.3255, 0.983, 0.9429], ["La", 0.4282, 0.6038, 0.8699], ["N", 0.7922, 0.6692, 0.8161], ["O", 0.661, 0.8214, 0.6404], ["O", 0.919, 0.569, 0.7033], ["O", 0.1923, 0.8465, 0.642], ["La", 0.8576, 0.0155, 0.6741], ["Al", 0.5263, 0.0092, 0.7862], ["Al", 0.4833, 0.8258, 0.9453], ["O", 0.2387, 0.0138, 0.9109], ["O", 0.376, 0.423, 0.9054], ["O", 0.8393, 0.6811, 0.965], ["O", 0.0322, 0.0814, 0.891], ["N", 0.3588, 0.8799, 0.8052], ["Al", 0.0604, 0.45, 0.8581], ["O", 0.5138, 0.495, 0.7823], ["La", 0.5228, 0.0561, 0.8767], ["O", 0.893, 0.8951, 0.7725], ["La", 0.399, 0.8349, 0.6752], ["La", 0.8378, 0.2801, 0.9257], ["La", 0.1932, 0.0206, 0.6774], ["O", 0.2284, 0.3117, 0.801], ["O", 0.9266, 0.4985, 0.8481], ["O", 0.1516, 0.3144, 0.6401], ["O", 0.8256, 0.1542, 0.9643]]}, "definitions": "The barrier for holes is the channel's valence edge less the insulator's, and that for electrons is the insulator's conduction edge less the channel's. By our own rule, the glass's valence edge passes over one filled level for every 20 anions, which in oxides usually puts it 0.2 to 0.7 eV under the highest, and with nitrogen can put it further. Its conduction edge passes over up to as many empty levels that are spread over fewer than ten atoms.", "run_times": ["r²SCAN and HSE06 on the channel's crystal (8 atoms): 8 s on 16 vCPUs (Intel Xeon).", "melt, quench and vibrations of the glass with PET-MAD, 6 runs (107 atoms): 2,384 to 3,358 s each on 4 vCPUs (AMD EPYC).", "r²SCAN relaxation of the glass in the DFT code, 6 runs (107 atoms): 308 to 1,019 s each on 16 vCPUs (AMD EPYC, Intel Xeon).", "levels of the glass in the DFT code, once with HSE06 and twice with dielectric-dependent PBE0, 6 runs (107 atoms): 234 to 487 s each on 16 vCPUs (AMD EPYC, Intel Xeon).", "melt and quench of the insulator on the channel with PET-MAD, 10 runs (277 atoms): 1,356 to 2,266 s each on 16 vCPUs (AMD EPYC).", "r²SCAN relaxation of the stack in the DFT code, 10 runs (373 atoms): 287 to 717 s each on 16 vCPUs (AMD EPYC, Intel Xeon)."]}